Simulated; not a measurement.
{"formula": "Ba2SrO3", "space_group": "Immm", "property": "point defect", "of": {"defect": "N on O's site", "site": ["O", "2d", 0.5, 0, 0.5]}, "method": {"name": "r²SCAN supercell at one k-point, searched from several starting structures in PBEsol, relaxed in VASP, given its energies by single points in our DFT code, corrected for its size, and set against HSE06's band edges", "program": "VASP 6.6.1 for the supercells' structures, with our DFT code for their energies, our DFT code for the band edges and the permittivity, our DFT code for the search for higher spins, and pydefect 0.10.1 for the correction", "known_error": "Twenty-four acceptors' levels were 0.26 eV from measured ones on average, and mostly too deep; formation energies were 0.5 eV off for Schottky and Frenkel pairs, nearly all in halides, and a like calculation of neutral oxygen vacancies was 0.8 eV off. All those tests but the oxygen vacancies' had VASP's energies for the supercells, and not our DFT code's. For those energies the cells weren't relaxed again in our DFT code, which would usually change the energies only slightly. A capture's relaxation and emission peak are more sensitive to that."}, "notes": ["The remaining notes are on the crystal's structure and ground state.", "The gap in r²SCAN is typically 20 to 30% too narrow, by our tests."], "caution": "Some of these results are doubtful; see the notes after them.", "values": {"host_band_gap_eV": 3.54, "stable_charges": null, "transition_levels": [{"charges": "+3/+1", "above_valence_band_eV": null, "below_conduction_band_eV": null}, {"charges": "+1/0", "above_valence_band_eV": null, "below_conduction_band_eV": null}, {"charges": "0/-1", "above_valence_band_eV": 2.21, "below_conduction_band_eV": 1.33}], "formation_energy_with_fermi_level_at_valence_band_top_eV": {"+3": null, "+2": null, "+1": null, "0": 1.19, "-1": 3.4}, "formation_energy_with_fermi_level_in_mid_gap_eV": 1.19, "growth_for_these_energies": {"favours_the_defect": "most", "chemical_potentials_from_elements_at_0_K_eV": {"N": -1.03, "O": -5.13}, "in_equilibrium_with": ["the phases into which the crystal would decompose, in its place", "N₂ gas at 1000 K and 1 bar", "solid BaO from the Materials Project", "solid Ba₁₂N₇ from our own calculations"]}, "unpaired_electrons": {"+3": null, "+1": 0, "0": 1, "-1": 0}, "capture_of_a_carrier": {"charge_before": -1, "captures": "hole", "zero_phonon_line_eV": 2.21, "relaxation_energy_eV": 0.76, "mean_phonon_energy_meV": 37, "huang_rhys_factor": 20.5, "classical_barrier_to_nonradiative_capture_eV": 0.69, "emission_peak_if_radiative_eV": 1.45, "emission_width_at_300_K_eV": 0.51}}, "structure": {"cell": {"a": 3.813, "b": 5.417, "c": 11.556}, "sites": [["Ba", "4i", 0, 0, 0.3346], ["Sr", "2a", 0, 0, 0], ["O", "2d", 0.5, 0, 0.5], ["O", "4j", 0.5, 0, 0.154]], "relaxed_in": "r²SCAN", "starting_structure": "a calculated one from the Alexandria database"}, "ground_state": {"method": "r²SCAN", "program": "our DFT code", "energy_above_hull_meV_per_atom": 21, "magnetic_order": "none"}, "notes_on_the_results": {"notes": ["Charges from +3 to −1 were calculated, in a supercell of 54 atoms whose images lie 11.4 Å apart. There, at one mean-value k-point, away from Γ, VASP relaxed 21 defect structures with PBEsol, and then, with r²SCAN, the best at each charge that the defect held. A relaxation stops, often at its first step in the second functional, once it is predicted to gain under 4 meV more in the first or 8 meV in the second, and that gain is counted. One that runs out of steps may have up to 50 meV left. The size correction (after Kumagai and Oba) uses a static permittivity of 35 to 44 by axis. Of two sites it is on the one that is lowest at a charge of −1, by 0.09 eV in PBEsol. Its other charges were started only there, and on another site its levels may differ.", "Aligned by the mean electrostatic potential, HSE06's valence-band top lies 0.74 eV below r²SCAN's, and its conduction-band bottom 0.31 eV above r²SCAN's, whose gap is 2.50 eV with the supercell's settings. Unless it is said below, a deep level stays put while those edges move, so its depth changes by that edge's shift.", "The formation energies and levels are from single points in our DFT code with r²SCAN, at the same k-point, on the structures that VASP relaxed: the perfect cell's and the defect's at charges of +3, +2, +1, 0 and −1. The elements' energies are our DFT code's too, as the chemical potentials are. The structures, the spins, the orbitals that decide which states count and the relaxation that follows a capture are VASP's. So are r²SCAN's own gap and band edges above.", "At a charge of −1, it has 2 Sr at 2.67 Å and 4 Ba at 2.68 Å, where O had 4 Ba at 2.70 Å and 2 Sr at 2.71 Å. At a charge of 0, with one unpaired electron and 82% of the atoms' spin on one N, it has 4 Ba at 2.68 to 2.82 Å and 2 Sr at 2.77 Å, where O had 4 Ba at 2.70 Å and 2 Sr at 2.71 Å. At a charge of +3, with two unpaired electrons and 86% of the atoms' spin on one N and one O, it has 1 O at 1.27 Å, 1 Sr at 2.45 Å and 4 Ba at 2.85 to 2.89 Å, where O had 4 Ba at 2.70 Å and 2 Sr at 2.71 Å (of which 1 Sr is now 3.62 Å away), and lies 0.6 Å off the site, and one O atom has moved 3.2 Å towards the defect's site.", "These energies put the crystal 21 meV per atom above its competing phases of other formulas, which is within the functional's error, so it is taken as level with them, which narrows the chemical potentials' range or fixes them.", "Where a closed shell's last filled and first empty orbitals lay close in energy and were at least partly localised, our DFT code relaxed it in r²SCAN both without spin and as a triplet. For the charge of +3, where they lay 0.12 eV apart, the triplet was then relaxed in VASP too, and there it lies 0.79 eV lower than the closed shell, and so takes its place. No state with opposed spins and no net moment was sought.", "At a charge of −1 the defect can capture a hole from the valence-band top, which frees 2.21 eV. The atoms then move, by 2.8 amu^½ Å in mass-weighted distance, and give 0.76 eV to phonons, so the emission peaks at 1.45 eV. Of that relaxation, 0.46 eV is the correction for the cell's size, mostly for the ions' polarisation beyond it. The motion and its forces are only those within the cell. By the forces that set off that motion, the phonons' mean energy is 37 meV, and so the Huang–Rhys factor is 20. That makes the band 0.40 eV wide at half its height in the cold, and 0.51 eV at 300 K. The two states' parabolas cross 0.69 eV up, which is the classical barrier to capture without light. Any error in HSE06's gap passes into these energies. Stiff modes rule the phonons' mean energy, so the Huang–Rhys factor is a lower bound. In our tests in GaN, this method's emission peaks were 0.15 to 0.9 eV too low.", "The closed shell at a charge of +1 came out unstable beside a stable open one, from whose structure it wasn't started. So a lower form or spin of it may have been missed, and its energy and levels aren't settled.", "These numbers aren't settled, and are only for information. With the Fermi level at the valence-band top, the formation energy came out at 0.79 eV at a charge of +1.", "N₂ and O₂ are taken as no richer than at 1000 K and 1 bar, and all else is at 0 K. With the Fermi level near enough to the valence-band top, or less than 0.15 eV below the conduction-band bottom, its energy is below zero, so it would form until it had pushed the Fermi level back.", "Its structure at a charge of +1 isn't described here, and may differ by bonds that are broken or made. No charge more positive than +3 was calculated, though it may reach one, so a level may be missing, and the formation energy too high. Each charge's spin was chosen at a k-point that splits degenerate levels, and in PBEsol unless another came close there or a triplet was run as above, so a higher one may be the true one. Only the nearest neighbours are listed, so longer bonds may be left out. HSE06 often makes so wide a gap too narrow, by a few tenths of an eV or, in the widest, by over 2 eV, so levels may lie further from one edge or both than is given, and one just inside the true gap may be missed. The edges' error also passes into the formation energies of charged states, and of those with a shallow or localised carrier.", "Another form of this crystal is 2 meV per atom lower, so this one may be unstable to a distortion that this supercell can't hold.", "With two or more holes, this defect may have a lower structure than the search found, since the atoms around it can then bond or move in more ways than were tried. So the values that this is likeliest to change aren't given, and the others are for the structures that were found."]}, "run_times": {"this_property": ["Our DFT code, r²SCAN single point, 7 runs: from 7 s (6 atoms, 72 k-points) to 51 s (54 atoms, 1 k-point, spin-polarised, charged cell) on 4 vCPUs, summing to 3.4 min.", "Our DFT code, HSE06 single point (6 atoms, 72 k-points): 13 s on 16 vCPUs (AMD EPYC).", "Our DFT code, r²SCAN single point with band energies (6 atoms, 144 k-points, bands at 4 k-points): 7 s on 4 vCPUs (AMD EPYC).", "Our DFT code, r²SCAN DFPT Γ-point phonons, permittivity and Born charges with their ground state (6 atoms, 128 k-points, further k-points of its own for the field's response): 13 s on 16 vCPUs (AMD EPYC).", "pydefect, finite-size charge corrections, 25 runs: 2 to 4 s each on 4 vCPUs, summing to 63 s.", "Our DFT code, r²SCAN relaxation of a supercell's atoms, to compare its spins, 2 runs (54 atoms, 1 k-point): 3.9 min (4 steps) and 4.0 min (spin-polarised, 6 steps) on 4 vCPUs (Intel Xeon).", "Its runs, timed or not, include those on the perfect crystal, and any on an element, but not those behind its hull of competing phases."]}}